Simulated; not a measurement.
{"formula": "MnCo3P4", "space_group": "Pm", "property": "magnetocrystalline anisotropy and orbital moments", "method": {"name": "r²SCAN with spin–orbit coupling, in the projected form, by second variation, summed by tetrahedra", "program": "dft", "known_error": "On 20 ferromagnetic metals in our tests, given their measured structures and orders, it had the measured easy direction for 16 and the anisotropy constant within a factor of two for 10, but another order can reverse its sign. r²SCAN has no unique form for spins that can tilt. On 60 random magnets with small cells, in the DFT code but with smearing, older PAW data and coarser k-meshes, the spin–orbit part in its multicollinear form, which we trust less, differed from the projected form's by a median of 21%, and had the other sign for 6. In the projected form, second variation came within 10% of self-consistent runs for 56 of the 58 of those that had both."}, "notes": ["The anisotropy is for 0 K, and includes the dipolar energy. We haven't tested the orbital moments against measurements.", "An element's sites are numbered as they come in the structure.", "The remaining notes are on the crystal's structure and ground state.", "r²SCAN puts the magnetic metals Cr, Fe and Co too low in energy beside many of their compounds, so one that has been made can seem unstable, most of all where that element is among its competing phases.", "r²SCAN can give a metal moments that are too large, or that the real one lacks, and can choose the wrong order."], "caution": "Some of these results are doubtful; see the notes after them.", "structure": {"cell": {"a": 5.026, "b": 3.226, "c": 5.595, "beta": 90.16}, "sites": [["Mn", "1a", 0, 0, 0], ["Co", "1a", 0.4985, 0, 0.1057], ["Co", "1b", 0.5009, 0.5, 0.5093], ["Co", "1b", 1.0017, 0.5, 0.6008], ["P", "1a", 0.1853, 0, 0.3807], ["P", "1a", 0.6929, 0, 0.725], ["P", "1b", 0.3055, 0.5, 0.8849], ["P", "1b", 0.8064, 0.5, 0.2275]], "relaxed_in": "r²SCAN", "starting_structure": "a calculated one from the Open Quantum Materials Database"}, "values": {"anisotropy_constant_MJ_per_m3": 0.036, "anisotropy_energy_meV_per_magnetic_atom": 0.02, "easy_axis": "[1 0 0.65]", "hard_axis": "[−0.80 0 1]", "direction_is_clear_of_the_k_point_error": false, "spin_magnetisation_T": 0.07, "orbital_moments_μB": {"spins along [1 0 0.65]": {"Mn": 0.005, "Co1": 0.001, "Co2": 0.002, "Co3": 0.006}, "spins along b": {"Mn": 0.009, "Co1": 0.004, "Co2": 0.003, "Co3": 0.005}}}, "ground_state": {"method": "r²SCAN", "program": "dft", "energy_above_hull_meV_per_atom": 32, "magnetic_order": "ferromagnetic", "kind_of_order_is_decided_in_this_method": false}, "notes_on_the_results": {"notes": ["Spin–orbit coupling is added to the collinear state by second variation. In r²SCAN the spin moments within atomic spheres are Mn 1.06, Co1 −0.13, Co2 −0.17, Co3 −0.20 μB.", "The easiest direction comes out as [1 0 0.65]. Spins along b cost 0.0201 meV per magnetic atom more, and along [−0.80 0 1], the hardest, 0.0646. The barrier between the first two is K = 0.0356 MJ/m³, to within about 0.0313 from the k-points and how they are summed. K is too near its error, so which direction is easier isn't settled.", "In meV per magnetic atom, the energy along b less that along [1 0 0.65] is made of +0.0227 from spin–orbit coupling in second variation with smearing, +0.0039 from removing the smearing and −0.0065 from the dipolar fields between the atoms (without a sample's shape). Half the change in each element's spin–orbit energy is Mn +0.0073, Co +0.0148, P +0.0004. That splits what two elements cause together equally between them, and would add up to the first part if second order were exact.", "Orbital moments are means over a site's atoms, projected on orthogonalised (Löwdin) atomic orbitals, in second variation, and positive where parallel to the atom's spin.", "The anisotropy field 2|K|/M would be 1.33 T and the hardness 3.15, but no field, magnetic hardness or energy product is given as a value, since K's sign isn't settled.", "The dipolar part is summed over the spin density of the run without spin–orbit coupling. It leaves out each atom's field on itself, taking an atom to be all the points that lie nearest to it. With touching spheres as the atoms, it would be −0.0074 meV per magnetic atom, in place of −0.0065.", "In its projected form, r²SCAN sees the spin density only along the direction that is being tested, so a tilt of the spins away from that direction has no exchange field.", "The finest k-mesh has 3,584 points. The directions' energies are summed on it by tetrahedra, which have no smearing but converge more slowly with the k-mesh. The density, the spin and orbital moments and the elements' shares have a Gaussian smearing of 0.1 eV. The PAW data and the cutoff, of 561 eV, are the defaults of the DFT code.", "The remaining notes are on the crystal's structure and ground state.", "The magnetic order is undecided, since the lowest states are too close to rank with confidence."]}, "run_times": {"this_property": ["r²SCAN single point (8 atoms, 448 k-points, spin-polarised): 41 s on 4 vCPUs (Intel Xeon).", "NumPy and SciPy, dipolar sum over the spin density: 3 s on 4 vCPUs (Intel Xeon).", "r²SCAN single point with force-theorem magnetic anisotropy, continued from the converged state (8 atoms, 448 k-points, 3,584-point k-mesh for the non-self-consistent bands, spin-polarised): 6.8 min on 4 vCPUs (Intel Xeon).", "Together these used 30 vCPU-minutes."]}}